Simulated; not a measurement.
{"formula": "NaCoHP2O7", "space_group": "P1", "property": "effective masses", "method": {"name": "r²SCAN+U without spin–orbit coupling or phonons, as the bare bands' conductivity masses, averaged over each edge's carriers at 300 K", "program": "The DFT code and BoltzTraP2 26.3.1"}, "notes": ["A carrier's mass is the harmonic mean over directions.", "The distance to the next band is the least at one k-point, among the states within 0.1 eV of the edge.", "The moments are held in their order, which a real crystal may have lost at 300 K. Another order, even of nearly the same energy, can halve or double a heavy mass.", "Values are capped at 50 mₑ. A heavier mass is only rough, and the interpolation's noise can make it far too light.", "These masses can depend strongly on the U, and with the same U two codes differed by a quarter in one of our tests. Real carriers in such a crystal may hop as small polarons, which are left out.", "The remaining notes are on the crystal's structure and ground state.", "The crystal's structure is within 0.1 Å of space group P-1.", "In our tests on oxides, the gap in r²SCAN with a U missed measured ones by 0.5 eV on average, and was about as often too wide as too narrow.", "r²SCAN+U can choose the wrong magnetic order, or give one to a crystal that really has none."], "caution": "Some of these results are doubtful; see the notes after them.", "structure": {"cell": {"a": 6.521, "b": 6.515, "c": 6.646, "alpha": 84.17, "beta": 66.75, "gamma": 87.57}, "sites": [["Na", "1a", 0, 0, 0], ["Na", "1a", 0.376, 0.6792, 0.5183], ["Co", "1a", -0.0286, 0.4895, 0.3727], ["Co", "1a", 0.4058, 0.1949, 0.1469], ["H", "1a", 0.1141, 0.6296, 0.9586], ["H", "1a", 0.2635, 0.0506, 0.561], ["P", "1a", -0.0508, -0.0177, 0.4809], ["P", "1a", 0.4308, 0.6997, 0.0364], ["P", "1a", 0.5236, 0.2189, 0.6251], ["P", "1a", 0.8557, 0.4614, 0.8926], ["O", "1a", -0.0378, 0.5492, 0.0409], ["O", "1a", 0.0269, 0.4559, 0.6621], ["O", "1a", 0.0539, 0.17, 0.3159], ["O", "1a", 0.0707, 0.9296, 0.6331], ["O", "1a", 0.3079, 0.7509, 0.8853], ["O", "1a", 0.3258, 0.5129, 0.2034], ["O", "1a", 0.3536, 0.226, 0.856], ["O", "1a", 0.4156, 0.1309, 0.4783], ["O", "1a", 0.4595, 0.8767, 0.1528], ["O", "1a", 0.6392, 0.4175, 0.5073], ["O", "1a", 0.6753, 0.6283, 0.878], ["O", "1a", 0.7039, 0.0516, 0.6388], ["O", "1a", 0.7403, 0.2625, 0.0092], ["O", "1a", 0.9223, 0.8059, 0.3625]], "relaxed_in": "r²SCAN+U (U = 2.3 eV on Co)", "starting_structure": "a calculated one from the Materials Project"}, "values": {"electron_mass_mₑ": "over 50", "electron_masses_by_direction_mₑ": {"at 17° from [1−1−1]": "over 50", "at 12° from [110]": "over 50", "at 13° from [01−1]": "over 50"}, "electron_density_of_states_mass_mₑ": 25, "effective_density_of_conduction_states_at_300_K_per_cm3": 3.1e+21, "distance_to_the_next_conduction_band_of_its_spin_eV": 0.05, "hole_mass_mₑ": 36, "hole_masses_by_direction_mₑ": {"at 6° from a": 21, "at 17° from [01−1]": 47, "at 24° from [011]": "over 50"}, "hole_density_of_states_mass_mₑ": 12, "effective_density_of_valence_states_at_300_K_per_cm3": 1e+21, "distance_to_the_next_valence_band_of_its_spin_eV": 0.01}, "ground_state": {"method": "r²SCAN+U", "program": "dft", "energy_above_hull_meV_per_atom": 0, "magnetic_order": "antiferromagnetic"}, "notes_on_the_results": {"notes": ["Electrons: 520 mₑ at 17° from [1−1−1], 1300 at 12° from [110] and 1900 at 13° from [01−1], with a harmonic mean of 920. Their density-of-states mass, with all bands and valleys, is 25.1 mₑ. At the edge's own wavevector, the next band of its spin lies 0.07 eV higher. Among the states within 0.1 eV of the edge, that vertical distance falls to about 0.05 eV.", "Holes: 20.7 mₑ at 6° from a, 46.9 at 17° from [01−1] and 74 at 24° from [011], with a harmonic mean of 36.0. Their density-of-states mass, with all bands and valleys, is 11.8 mₑ. At the edge's own wavevector, the next band of its spin lies 0.09 eV lower. Among the states within 0.1 eV of the edge, that vertical distance falls to about 0.01 eV.", "The magnetic cell is twice as large as the crystal's primitive cell. That folds the bands, so the next band can be the same one, brought from another wavevector.", "The remaining notes are on the crystal's structure and ground state.", "The crystal's relaxation moved far from the starting structure."], "on_the_method": {"known_error": "We have no test on magnets or on bands as narrow as its electrons' and holes', whose masses depend strongly on the functional and the U, and whose real carriers often hop as small polarons."}}, "run_times": {"this_property": ["r²SCAN+U single point with band energies, 4 runs (48 atoms, 80 k-points, spin-polarised): from 2.0 min (bands at 58 k-points) to 13 min (bands at 320 k-points) on 16 vCPUs, summing to 26 min.", "BoltzTraP2, band interpolation and Boltzmann transport (48 atoms, 14 bands, 58 irreducible k-points): 5 s on 4 vCPUs (AMD EPYC).", "Together these used 6.9 vCPU-hours."]}}